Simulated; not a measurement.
{"film": "HfSi", "face": "HfSi(210)", "precursor": "Hf(N(CH3)2)3Cp", "co_reactants": ["Si2Cl6", "H2"], "abbreviations": {"CpH": "cyclopentadiene, C5H6", "Cp": "cyclopentadienyl, C5H5"}, "about": "A calculated cycle of thermal atomic layer deposition (ALD), in growth on one face of the film itself, so it says nothing of nucleation on another material. Its values are calculated, and use a measurement only where they say so. The precursor and the process may never have been tried, and volatility wasn't calculated. * marks an adsorbed species, (g) a gas and (s) a solid. Formulas show which atoms are joined, and no multiple bonds.", "caveat": "In rev-vdW-DF2's tests of this slab with Cl, CO and an adatom, a finer k-mesh than the energies' moved an energy of adsorption by up to 0.004 eV (0.2%), a wider cell (where the site was the same) by 0.009 eV (0.5%), and more held layers by 0.07 eV (4.1%), where the percentages are of those energies' mean size.", "series": ["Thermal ALD on HfSi(210) with Si2Cl6 and then H2, in which the metal's precursor changes", "Thermal ALD on HfSi(210) from Hf(N(CH3)2)3Cp, in which the co-reactant changes", "Thermal ALD from Hf(N(CH3)2)3Cp and Si2Cl6 and then H2, in which the film or its face changes"], "conditions": "Hf(N(CH3)2)3Cp at 10 Pa for 2 s, then Si2Cl6 at 100 Pa for 10 s, then H2 at 100 Pa for 10 s, each followed by 5 s in vacuum.", "method": {"slab": "The slab was cut from the crystal at rev-vdW-DF2's lattice (a = 6.878, b = 3.778, c = 5.234 Å), and is 6.0 Å thick, with its lowest 42% of atoms held and Si outermost. In rev-vdW-DF2 it had the lowest surface energy of 39 endings of 9 low-index faces that aren't polar, each in its smallest cell, at chemical potentials midway between those of the film's equilibria with its two neighbouring solids.", "dft": "Plane-wave PAW DFT in our DFT code. Each adsorbed fragment and each step was calculated alone on a slab about 11 to 14 Å wide. Learned potentials proposed poses and paths, and rev-vdW-DF2 gave the structures and the adsorbates' harmonic vibrations. r²SCAN+rVV10, optB88-vdW and RPBE are single points on those. optB88-vdW is close kin to rev-vdW-DF2, so their agreement shows little. RPBE has no dispersion, and can leave a molecule unbound on those structures, which acts as a false barrier to its landing, so its kinetics means little for bulky precursors.", "network": "The steps were listed by rule: the loss of each ligand, the scissions of small fragments, chosen transfers of H and of ligands, and the ways to volatile products. A step outside that list may be faster. A metal complex or silane that any of our cycles doses is taken only in the pose in which it lands, even where a step makes it on the face. Some have a form that is lower by 0.2 to about 2 eV, so such a step can be far too slow. A larger ligand breaks down only by the one or two routes that a rough search with the learned potential PET-MAD found easiest, and takes H in one order. That choice matters: for one Ru precursor, adding other cycles' carbon fragments cut the growth 7 to 600 times, and the precursor's own deposition thousands of times.", "rates": "Harmonic transition-state theory, on the adsorbates' own modes less a saddle's lowest, with those under 50 cm⁻¹ raised to that, and ideal gases with their full entropy. There's no tunnelling, and equivalent paths count once. Diffusion and a molecule's landing in its adsorbed state are assumed to have no barrier. An atom joins or leaves a solid, with no barrier, as a bare adatom. On a flat face a lone one usually lies well above the solid, so the last ligand may leave more easily at a real step or island. A metal atom can also do so with one of the face's O, as at a kink, and in a further run with one halogen. Either can give etching, which may or may not be real. Where DFT's layers of a compound film's own elements, or of Al or Zn, gather into islands, atoms also pass straight between those and the solids, which can speed etching as well as growth, though a step's values are a lone adatom's. Other atoms first have to leave theirs.", "simulation": "Our own mean-field rate equations, with 15 sites a nm² and nothing fitted to measurements, ran from the clean face for up to 100 cycles. Residues can go on building up for thousands, so even a growth that isn't marked as still changing may later fall, or stop. By-products never return, one with a metal, Si or B but no C or H leaves no faster than its vapour pressure in that functional allows (where it isn't also a reactant, and the calculated solids and 100 Pa of O2 can make it up; RPBE's is often many powers of ten above the others', and can give false etching), and the face keeps its structure. In a cycle, residues stay on top and block the face, and a solid that their chemical potentials favour is only noted. The precursor was also run by itself, on the steps that all its cycles on this face share, and once more with its metal's carbides, nitrides, oxides and phosphides free to grow and one atomic layer of the film within reach. Any carbon of its own can also become graphite, with no barrier, in a third such run, and in no other. In those three its own O, and its N except on a nitride, are crowded as its other fragments are. No other solid has a surface of its own, so the model can miss the growth of an oxide that ends a real window. The cycles ended sooner only where they repeated exactly, or were very slow to integrate. Any others are marked as still changing if their deposit varied by over 5% plus 0.005 atoms a nm² in the last 30, unless they swing. A swing's mean can depend on the time steps. The metal and each calculated compound of the film's two elements can grow, with no barrier to nucleation or to mixing, though a bare metal atom reaches a compound only through its pure solid, and one atomic layer of the earlier film can react in each cycle, or in the whole of a reactant's run by itself. Many windows rest on that depth. Si or B that nothing takes up stays adsorbed, so its dose limits itself by assumption. Bare foreign adatoms that are under 1e-20 a site name no solid, unless the face also holds islands of them, or bare carbon chains.", "crowding": "A fragment's binding weakens as in DFT's layers of it, or of one with the same two or more atoms other than H, and steeply beyond the densest, which a small cell can make too sharp for a large ligand. Any other, and NH3, is raised by the layer's spreading pressure times its van der Waals footprint, and if it's volatile by at most its binding. Any attraction in DFT's layers is left out, unless single atoms gather into islands. A gas with a calculated vapour pressure counts as volatile above 1e-4 Pa, a sharp switch that can itself start or stop the growth. Only this cycle's own layers lend their curves, so another cycle on this face may crowd the same fragment differently. A molecule that may lie on top of the layer takes almost no room, so one that evaporates slowly can pile up past a layer. A metal complex's saddle is raised as its reactants are, and any other by the mean of its two sides. There are no hydrogen bonds between unlike species, so NH3 and H2O are hindered too much. In 5678 of our rev-vdW-DF2 calculations of a fragment or a saddle in a layer of another, made after this rule was chosen, the mean rise was 0.52 eV, and 0.80 eV by this rule, whose mean error was 0.50 eV (77% of the rises' mean size). 40% of those layers were of O, CO, Cl or F, and 75% on pure metals. A full layer can jam, since a step's products need their whole size in it, which can give a false lack of growth. Growth can be very sensitive to those sizes: making one residue 7% smaller cut one cycle's a hundredfold, and giving fragments that differ only in H their own sizes, in place of one, moved some onsets by over 200 K, in several functionals alike. The model also assumes that H crowds only H, that bare metal atoms crowd only each other, that a co-reactant's own O, N, halogen, Si, B, Al or Zn species crowd only each other (but for O beside a halide or oxide precursor), and that all the rest crowd each other. In DFT's layers those groups do crowd each other. The assumption stands in for a real layer's defects and for reactions on top of it, so the groups' amounts can add up to more than a real face holds. One further run has a single group. Where a layer was calculated in two cells, and its lone fragment binds more strongly in the wider one than in the narrower, that gain is left out, as is any smaller repulsion."}, "checks_against_measurements": ["This model missed our pass mark against published processes (70% of each outcome right, and temperatures within 50 K, better than guessing their median and 75% in order). So did an earlier version, whose cases guided its changes. It ran at its own doses, on flat faces, and is fitted to no case, but wasn't built blind to any. Growth counted, self-limited or not, at any temperature that the paper tried, unless one foreign solid stayed favoured. The figures are rev-vdW-DF2's. Its new cases are too few for a pass. Of 6 processes that grew the metal, it grew it in 3, but all of those are just old cases with one more dose. In 6 that grew an oxide or a nitride, it grew no metal, but nothing else either. For 7 precursors, its temperatures of decomposition were a mean 219 K from the published ones (42% of the absolute temperature; +162 K with its sign), or 120 K (23%; +40 K) if their carbon can become graphite, against 85 K for guessing their median. Many of the published ones are only upper bounds, and one is disputed. On the old cases, which are no test of the changes, it grew the metal in 19 of the 24 that did (RPBE in 4, and rev-vdW-DF2 in 2 if every adsorbate crowds every other), and wrongly in 3 of the 11 that didn't. It was off by 78 K (16%; +58 K) in 18 lowest reported temperatures of growth, against 47 K for guessing, and by 267 K (50%; +255 K) in 8 of decomposition, or 126 K (24%; +37 K) with graphite, against 86 K. Temperatures outside 50 to 650 °C count as those ends, and without graphite 9 of the 15 precursors didn't decompose below 650 °C. Most of the processes that grew the metal burn the ligands of Ru, Rh or Ir, and none confirms the model's growth from a chloride, or of a silicide or an aluminide.", "The model also missed our pass mark on published processes for Co, Cu, Ni, Pt, W and four nitrides, with no silicide or aluminide among them. They were listed beforehand, but the model was then changed after runs on closely related cycles, and a few weren't calculated. In rev-vdW-DF2 it grew the metal in 13 of 15 that did (7 if every adsorbate crowds every other, and 4 in RPBE), though two of those were only a Cu precursor's own decomposition. The count stayed at 13 until more of nitrogen's steps were added, which made it 14, but that came after these results had been seen, so the gain is no test. It grew the metal in just 2 of 12 more that had been set aside as poorer tests. It grew a conducting nitride in 2 of 10 that did, and only from 450 °C. Of 28 that gave an oxide, another nitride or nothing, it wrongly grew the conductor in 11 (4 with that crowding), and nothing in 14. With O₂ or O₃ as the only co-reactant, all 12 processes of Co, Cu, Ni and W really gave oxides, but it gave the metal in 7. It was off by a mean 122 K (23% of the absolute temperature; +89 K with its sign) in 11 lowest reported temperatures of growth, most of all on the nitrides, against 79 K for guessing their median. In 11 temperatures of decomposition, many only bounds and none on Cu or Ni, it was off by 264 K (51%; +264 K), or 135 K (26%; +84 K) with graphite, against 66 K. Those figures count as 650 °C the 2 that didn't grow below that, and the 7 that didn't decompose (1 with graphite).", "Against the tabulated enthalpies of 26 whole reactions of 12 precursors (halides, carbonyls and RuO₄), for each molecule of precursor, the mean absolute error was 1.57 eV (47% of the mean size) in rev-vdW-DF2, 1.59 (47%) in r²SCAN+rVV10, 1.94 (57%) in optB88-vdW and 1.76 (52%) in RPBE. Every one was too far uphill in every method, so the methods' spread doesn't show this error. VASP repeated three of them in all but RPBE, and was a further 0.05 to 0.36 eV uphill (2% to 13% of the error). In rev-vdW-DF2, 93 differences between them of over 0.3 eV (5.1 on average) were 15% off, and 95% had the right sign. So rev-vdW-DF2 missed our pass mark (0.5 eV and 15%). For 3 that burn two precursors' ligands, the mean absolute error was 5.53 eV (8.9% of the mean size) in rev-vdW-DF2, 4.46 (7.1%) in r²SCAN+rVV10, 5.67 (9.1%) in optB88-vdW and 4.88 (7.8%) in RPBE. So rev-vdW-DF2 missed our pass mark (the same).", "Against 15 barriers of small molecules on Ru, Rh, Ir and NiAl, derived from measurements (three are those of functionals that match molecular beams, one of them RPBE), the mean absolute error was 0.41 eV (46% of the mean size) in rev-vdW-DF2, 0.50 (55%) in r²SCAN+rVV10, 0.35 (39%) in optB88-vdW and 0.16 (18%) in RPBE. On average rev-vdW-DF2 put the 7 from the gas 0.56 eV (77%) too low, the 5 splittings on the surface 0.29 eV (31%) too low and the 3 recombinations 0.28 eV (22%) too high. In rev-vdW-DF2, 29 differences between them of over 0.2 eV (0.87 on average) were 58% off, and 86% had the right sign. So rev-vdW-DF2 missed our pass mark (0.2 eV and 25%, with differences under 50% off and 85% right in sign). RPBE met it. Trends between faces are barely tested. No measured case had a halogen, a precursor or a large ligand, or was on Mo or a silicide.", "Against 9 binding energies of H, O and small molecules on Ru, Rh and Ir, derived from measurements, the mean absolute error was 0.33 eV (29% of the mean size) in rev-vdW-DF2, 0.49 (43%) in r²SCAN+rVV10, 0.33 (29%) in optB88-vdW and 0.29 (25%) in RPBE. In rev-vdW-DF2, all of them were too strong. RPBE's error is mostly that of NH₃ and two alkanes, which it binds too weakly or not at all. In rev-vdW-DF2, 7 differences between them of over 0.2 eV (0.61 on average) were 25% off, and 100% had the right sign. So rev-vdW-DF2 missed our pass mark (0.2 eV and 25%, with differences under 50% off and 85% right in sign). Trends between faces are barely tested. No measured case had a halogen, a precursor or a large ligand, or was on Mo or a compound."], "this_network": {"fragments": 113, "steps": {"with a saddle": 159, "with no saddle on their lowest proposed path": 3, "with an estimated top": 6, "dropped, since a fragment of theirs falls apart by itself": 2, "left out for want of a value": 1}, "layers": 20, "left_out": ["SiCl* + H* → HCl* + Si*"]}, "how_steps_are_given": "Each functional's list is the reaction energy and the barrier (electronic, in eV), and log10 of the rate constant per second at 200, 300 and 400 °C. All are for the bare face, and count from reactants that lie apart, so crowding changes them. A rate is the constant times each reactant's coverage, and a landing's is for one site at its dose's pressure. The bonds and the prefactor are rev-vdW-DF2's, and the prefactor goes with the electronic barrier at 300 °C. The lists of fastest steps rank only scissions, chosen transfers and desorption, and not additions or most other reverse steps, which may be faster.", "cycle": {"simulation": "rev-vdW-DF2's at 400 °C", "outcome": "no growth of HfSi, with solid HfN favoured", "route": "A closed route for one unit of film, which doesn't run at any useful rate. It's pieced together from the commonest steps in any of that simulation's cycles, with a preference for taking up a co-reactant and for ordinary by-products. On balance this route takes up no H2.", "net": {"reaction": "Hf(N(CH3)2)3Cp(g) + 1/2 Si2Cl6(g) → HfSi(s) + 4 C2H4(g) + 3 HCN(g) + 1/2 H2(g) + 3 HCl(g)", "electronic energy, and free energy at 200, 300 and 400 °C with each gas at 1 bar, in eV": {"rev-vdW-DF2": [10.5, 3.12, 1.78, 0.44], "r²SCAN+rVV10": [11.36, 3.99, 2.64, 1.3], "optB88-vdW": [10.6, 3.22, 1.88, 0.54], "RPBE": [8.35, 0.97, -0.38, -1.71]}, "agreement": "The functionals disagree on the sign at 300 °C, where they differ by up to 3.02 eV, or 181% of its mean size."}, "doses": [{"dose": "Hf(N(CH3)2)3Cp", "sum": "2 HfSi(s) + Hf(N(CH3)2)3Cp(g) → Hf3Si2(s) + 3 HCN(g) + 10 H2(g) + 4 C2*", "steps": [{"step": "Hf(N(CH3)2)3Cp(g) → Hf(N(CH3)2)3(Cp)*", "rev-vdW-DF2": [-1.62, 0.0, 3.6, 3.6, 3.5], "r²SCAN+rVV10": [-1.8, 0.0, 3.6, 3.6, 3.5], "optB88-vdW": [-1.76, 0.0, 3.6, 3.6, 3.5], "RPBE": [0.55, 0.55, -10.7, -9.4, -8.6]}, {"step": "Hf(N(CH3)2)3(Cp)* → Hf(N(CH3)2)3* + (Cp)*", "note": "Its top is the highest of several saddles.", "rev-vdW-DF2": [-1.59, 0.48, 7.8, 8.7, 9.3], "r²SCAN+rVV10": [-1.55, 0.48, 7.8, 8.7, 9.3], "optB88-vdW": [-1.5, 0.46, 8.0, 8.9, 9.5], "RPBE": [-1.31, 0.61, 6.4, 7.5, 8.3], "bonds_at_the_saddle": "Hf–C 2.45 Å", "log10_prefactor": 12.9}, {"step": "Hf(N(CH3)2)3* → Hf(N(CH3)2)2* + N(CH3)2*", "rev-vdW-DF2": [0.84, 1.38, -0.5, 2.0, 3.8], "r²SCAN+rVV10": [0.99, 1.57, -2.6, 0.3, 2.4], "optB88-vdW": [0.89, 1.34, -0.1, 2.4, 4.1], "RPBE": [0.78, 1.11, 2.3, 4.4, 5.8], "bonds_at_the_saddle": "Hf–N 3.79 Å", "log10_prefactor": 14.1}, {"step": "Hf(N(CH3)2)2* → Hf(CH3NCH2)(N(CH3)2)* + H*", "rev-vdW-DF2": [0.06, 0.65, 7.2, 8.2, 8.9], "r²SCAN+rVV10": [0.03, 0.69, 6.7, 7.8, 8.5], "optB88-vdW": [0.06, 0.69, 6.8, 7.8, 8.6], "RPBE": [0.14, 0.75, 6.1, 7.3, 8.1], "bonds_at_the_saddle": "C–H 1.56 Å", "log10_prefactor": 13.9}, {"step": "Hf(CH3NCH2)(N(CH3)2)* → Hf(N(CH3)2)* + CH3NCH2*", "rev-vdW-DF2": [1.18, 1.65, -3.5, -0.4, 1.8], "r²SCAN+rVV10": [1.4, 1.91, -6.2, -2.7, -0.2], "optB88-vdW": [1.33, 1.68, -3.8, -0.6, 1.6], "RPBE": [1.46, 1.46, -3.0, -0.3, 1.7], "bonds_at_the_saddle": "Hf–N 3.72 Å", "log10_prefactor": 14.1}, {"step": "(Cp)* → cyclo[CCHCHCHCH]* + H*", "rev-vdW-DF2": [0.02, 1.38, -0.3, 1.9, 3.5], "r²SCAN+rVV10": [-0.01, 1.49, -1.5, 0.9, 2.7], "optB88-vdW": [0.13, 1.5, -1.7, 0.8, 2.6], "RPBE": [0.35, 1.67, -3.5, -0.7, 1.3], "bonds_at_the_saddle": "C–H 1.59 Å", "log10_prefactor": 14.0}, {"step": "cyclo[CCHCHCHCH]* → CHCHCHCHC*", "rev-vdW-DF2": [0.33, 1.84, -5.3, -2.0, 0.4], "r²SCAN+rVV10": [0.29, 1.92, -6.0, -2.6, -0.2], "optB88-vdW": [0.33, 1.85, -5.3, -2.0, 0.3], "RPBE": [0.52, 1.93, -6.1, -2.7, -0.3], "bonds_at_the_saddle": "C–C 2.06 Å", "log10_prefactor": 14.2}, {"step": "CHCHCHCHC* → CHCHCHC* + CH*", "rev-vdW-DF2": [0.11, 1.11, 1.9, 3.9, 5.2], "r²SCAN+rVV10": [0.07, 1.13, 1.7, 3.7, 5.1], "optB88-vdW": [0.1, 1.11, 1.8, 3.8, 5.2], "RPBE": [0.13, 1.18, 1.1, 3.2, 4.7], "bonds_at_the_saddle": "C–C 2.24 Å", "log10_prefactor": 13.6}, {"step": "Hf(N(CH3)2)* → Hf(CH3NCH2)* + H*", "rev-vdW-DF2": [0.21, 0.85, 6.1, 7.5, 8.5], "r²SCAN+rVV10": [0.22, 0.9, 5.6, 7.1, 8.1], "optB88-vdW": [0.23, 0.85, 6.2, 7.6, 8.5], "RPBE": [0.03, 0.59, 8.9, 9.8, 10.5], "bonds_at_the_saddle": "C–H 1.64 Å", "log10_prefactor": 15.0}, {"step": "Hf(CH3NCH2)* → Hf* + CH3NCH2*", "rev-vdW-DF2": [1.04, 1.27, -1.5, 0.9, 2.5], "r²SCAN+rVV10": [1.3, 1.51, -4.0, -1.3, 0.7], "optB88-vdW": [1.11, 1.31, -2.0, 0.5, 2.2], "RPBE": [1.51, 1.75, -6.6, -3.4, -1.1], "bonds_at_the_saddle": "Hf–N 3.95 Å", "log10_prefactor": 12.0}, {"step": "CHCHCHC* → CHCHC* + CH*", "rev-vdW-DF2": [0.25, 1.31, -0.2, 2.1, 3.7], "r²SCAN+rVV10": [0.22, 1.42, -1.5, 1.1, 2.9], "optB88-vdW": [0.21, 1.28, 0.1, 2.4, 4.0], "RPBE": [0.33, 1.44, -1.6, 0.9, 2.8], "bonds_at_the_saddle": "C–C 2.10 Å", "log10_prefactor": 13.6}, {"step": "N(CH3)2* → CH3NCH2* + H*", "rev-vdW-DF2": [0.18, 0.87, 4.3, 5.6, 6.6], "r²SCAN+rVV10": [0.19, 0.95, 3.5, 5.0, 6.0], "optB88-vdW": [0.33, 0.95, 3.4, 4.9, 6.0], "RPBE": [0.66, 1.19, 0.9, 2.8, 4.2], "bonds_at_the_saddle": "C–H 1.74 Å", "log10_prefactor": 13.3}, {"step": "CH3NCH2* → CH3NCH* + H*", "times": "3", "rev-vdW-DF2": [0.09, 0.56, 8.5, 9.3, 9.9], "r²SCAN+rVV10": [0.09, 0.59, 8.2, 9.1, 9.7], "optB88-vdW": [0.06, 0.58, 8.2, 9.1, 9.8], "RPBE": [0.17, 0.65, 7.5, 8.6, 9.3], "bonds_at_the_saddle": "C–H 1.64 Å", "log10_prefactor": 14.3}, {"step": "CH3NCH* → CH3N* + CH*", "times": "3", "rev-vdW-DF2": [-0.93, 0.99, 3.5, 5.2, 6.5], "r²SCAN+rVV10": [-1.05, 1.03, 3.0, 4.9, 6.1], "optB88-vdW": [-0.97, 0.98, 3.5, 5.3, 6.5], "RPBE": [-0.9, 2.5, 4.4, 5.8], "bonds_at_the_saddle": "C–N 2.01 Å", "log10_prefactor": 13.9}, {"step": "CHCHC* → CHC* + CH*", "rev-vdW-DF2": [0.7, 1.68, -3.4, -0.3, 1.8], "r²SCAN+rVV10": [0.64, 1.76, -4.2, -1.1, 1.2], "optB88-vdW": [0.69, 1.66, -3.2, -0.2, 1.9], "RPBE": [0.67, 1.62, -2.7, 0.2, 2.2], "bonds_at_the_saddle": "C–C 2.09 Å", "log10_prefactor": 14.4}, {"step": "CH3N* → CH2N* + H*", "times": "3", "rev-vdW-DF2": [0.57, 0.92, 4.2, 5.7, 6.7], "r²SCAN+rVV10": [0.62, 0.99, 3.5, 5.0, 6.2], "optB88-vdW": [0.6, 0.99, 3.5, 5.0, 6.2], "RPBE": [0.74, 2.5, 4.3, 5.5], "bonds_at_the_saddle": "C–H 1.73 Å", "log10_prefactor": 13.7}, {"step": "CH2N* → HCN* + H*", "times": "3", "rev-vdW-DF2": [0.64, 1.17, 2.4, 4.4, 5.7], "r²SCAN+rVV10": [0.63, 1.28, 1.2, 3.4, 4.9], "optB88-vdW": [0.73, 1.21, 2.0, 4.0, 5.4], "RPBE": [0.77, 1.21, 2.0, 4.0, 5.4], "bonds_at_the_saddle": "C–H 1.55 Å", "log10_prefactor": 14.7}, {"step": "CHC* → C2* + H*", "rev-vdW-DF2": [0.2, 1.01, 3.7, 5.4, 6.6], "r²SCAN+rVV10": [0.22, 1.11, 2.7, 4.5, 5.9], "optB88-vdW": [0.2, 1.0, 3.8, 5.5, 6.7], "RPBE": [0.35, 1.17, 2.1, 4.0, 5.4], "bonds_at_the_saddle": "C–H 1.87 Å", "log10_prefactor": 14.3}, {"step": "HCN* → HCN(g)", "times": "3", "rev-vdW-DF2": [1.78, 1.78, -1.5, 1.7, 4.0], "r²SCAN+rVV10": [1.94, 1.94, -3.2, 0.4, 2.8], "optB88-vdW": [1.68, 1.68, -0.4, 2.6, 4.7], "RPBE": [0.96, 0.96, 7.3, 9.0, 10.2], "log10_prefactor": 17.4}, {"step": "CH* → C* + H*", "times": "6", "rev-vdW-DF2": [0.78, 1.69, -3.8, -0.9, 1.2], "r²SCAN+rVV10": [0.95, 1.84, -5.4, -2.1, 0.1], "optB88-vdW": [0.75, 1.73, -4.2, -1.2, 0.9], "RPBE": [1.01, 1.78, -4.7, -1.6, 0.6], "bonds_at_the_saddle": "C–H 1.79 Å", "log10_prefactor": 14.0}, {"step": "2 C* → C2*", "times": "3", "rev-vdW-DF2": [-0.84, 0.83, 4.7, 6.2, 7.3], "r²SCAN+rVV10": [0.84, 4.5, 6.1, 7.2], "optB88-vdW": [-0.7, 0.85, 4.5, 6.1, 7.1], "RPBE": [0.67, 6.4, 7.6, 8.4], "bonds_at_the_saddle": "C–C 2.42 Å", "log10_prefactor": 13.5}, {"step": "2 H* → H2*", "times": "10", "rev-vdW-DF2": [0.09, 0.67, 6.5, 7.7, 8.6], "r²SCAN+rVV10": [0.1, 0.71, 6.1, 7.4, 8.3], "optB88-vdW": [0.05, 0.66, 6.6, 7.8, 8.6], "RPBE": [-0.03, 0.62, 7.1, 8.2, 9.0], "bonds_at_the_saddle": "H–H 1.29 Å", "log10_prefactor": 13.6}, {"step": "H2* → H2(g)", "times": "10", "rev-vdW-DF2": [0.38, 0.38, 11.0, 11.6, 11.9], "r²SCAN+rVV10": [0.44, 0.44, 10.4, 11.1, 11.5], "optB88-vdW": [0.37, 0.37, 11.2, 11.7, 12.1], "RPBE": [0.18, 0.18, 13.0, 13.1, 13.1], "log10_prefactor": 14.9}, {"step": "Hf* → Hf(s)", "reaction_energy_eV": {"rev-vdW-DF2": -1.46, "r²SCAN+rVV10": -1.71, "optB88-vdW": -1.49, "RPBE": -1.51}}, {"step": "3 HfSi(s) → Hf3Si2(s) + Si*", "times": "2/3", "reaction_energy_eV": {"rev-vdW-DF2": 1.0, "r²SCAN+rVV10": 1.15, "optB88-vdW": 0.97, "RPBE": 1.0}}, {"step": "3/2 Hf(s) + Si* → 1/2 Hf3Si2(s)", "times": "2/3", "reaction_energy_eV": {"rev-vdW-DF2": -2.11, "r²SCAN+rVV10": -2.35, "optB88-vdW": -2.06, "RPBE": -2.1}}]}, {"dose": "Si2Cl6", "sum": "Hf3Si2(s) + 1/2 Si2Cl6(g) → 3 HfSi(s) + 3 Cl*", "steps": [{"step": "Si2Cl6(g) → Si2Cl6*", "times": "1/2", "rev-vdW-DF2": [-1.58, 0.0, 4.7, 4.7, 4.6], "r²SCAN+rVV10": [-1.46, 0.0, 4.7, 4.7, 4.6], "optB88-vdW": [-1.66, 0.0, 4.7, 4.7, 4.6], "RPBE": [0.33, 0.33, -3.8, -3.0, -2.4]}, {"step": "Si2Cl6* → 2 SiCl3*", "times": "1/2", "note": "Its top isn't a converged saddle, but is held where a learned potential's was.", "rev-vdW-DF2": [-2.23, 0.0, 13.0, 13.1, 13.1], "r²SCAN+rVV10": [-2.22, 0.0, 13.0, 13.1, 13.1], "optB88-vdW": [-2.19, 0.0, 13.0, 13.1, 13.1], "RPBE": [-2.22, 0.0, 13.0, 13.1, 13.1], "log10_prefactor": 13.1}, {"step": "SiCl3* → SiCl2* + Cl*", "rev-vdW-DF2": [-0.35, 0.08, 12.0, 12.1, 12.2], "r²SCAN+rVV10": [-0.3, 0.12, 11.6, 11.8, 12.0], "optB88-vdW": [-0.35, 0.07, 12.1, 12.2, 12.3], "RPBE": [-0.27, 0.07, 12.1, 12.3, 12.3], "bonds_at_the_saddle": "Si–Cl 2.87 Å", "log10_prefactor": 12.8}, {"step": "SiCl2* → SiCl* + Cl*", "rev-vdW-DF2": [-0.29, 0.1, 11.8, 12.0, 12.1], "r²SCAN+rVV10": [-0.3, 0.17, 11.0, 11.3, 11.5], "optB88-vdW": [-0.36, 0.06, 12.1, 12.3, 12.4], "RPBE": [-0.42, 0.11, 11.7, 11.9, 12.0], "bonds_at_the_saddle": "Si–Cl 2.88 Å", "log10_prefactor": 12.8}, {"step": "SiCl* → Cl* + Si*", "rev-vdW-DF2": [-0.46, 0.15, 11.3, 11.6, 11.8], "r²SCAN+rVV10": [-0.58, 0.17, 11.1, 11.4, 11.6], "optB88-vdW": [-0.44, 0.18, 11.0, 11.3, 11.5], "RPBE": [-0.55, 0.18, 10.9, 11.3, 11.5], "bonds_at_the_saddle": "Si–Cl 2.59 Å", "log10_prefactor": 12.9}, {"step": "5/2 Hf3Si2(s) + Si* → 3/2 Hf5Si4(s)", "times": "2/5", "reaction_energy_eV": {"rev-vdW-DF2": -0.97, "r²SCAN+rVV10": -1.06, "optB88-vdW": -0.98, "RPBE": -0.96}}, {"step": "Hf5Si4(s) + Si* → 5 HfSi(s)", "times": "3/5", "reaction_energy_eV": {"rev-vdW-DF2": -1.03, "r²SCAN+rVV10": -1.21, "optB88-vdW": -0.96, "RPBE": -1.03}}]}, {"dose": "H2", "sum": "19/2 H2(g) + 4 C2* + 3 Cl* → 4 C2H4(g) + 3 HCl(g)", "steps": [{"step": "H2(g) → H2*", "times": "19/2", "rev-vdW-DF2": [-0.38, 0.0, 5.8, 5.7, 5.7], "r²SCAN+rVV10": [-0.44, 0.0, 5.8, 5.7, 5.7], "optB88-vdW": [-0.37, 0.0, 5.8, 5.7, 5.7], "RPBE": [-0.18, 0.0, 5.5, 5.4, 5.4]}, {"step": "H2* → 2 H*", "times": "19/2", "rev-vdW-DF2": [-0.09, 0.58, 7.4, 8.3, 8.9], "r²SCAN+rVV10": [-0.1, 0.61, 7.2, 8.1, 8.7], "optB88-vdW": [-0.05, 0.62, 7.1, 8.0, 8.7], "RPBE": [0.03, 0.65, 6.7, 7.7, 8.4], "bonds_at_the_saddle": "H–H 1.29 Å", "log10_prefactor": 13.4}, {"step": "C2* + H* → CHC*", "times": "4", "rev-vdW-DF2": [-0.2, 0.82, 4.8, 6.3, 7.4], "r²SCAN+rVV10": [-0.22, 0.89, 4.1, 5.7, 6.9], "optB88-vdW": [-0.2, 0.8, 5.0, 6.5, 7.5], "RPBE": [-0.35, 0.82, 4.8, 6.3, 7.4], "bonds_at_the_saddle": "C–H 1.87 Å", "log10_prefactor": 13.5}, {"step": "CHC* + H* → CH2C*", "times": "4", "rev-vdW-DF2": [-0.57, 0.47, 8.1, 9.0, 9.6], "r²SCAN+rVV10": [-0.55, 0.57, 7.1, 8.2, 8.9], "optB88-vdW": [-0.65, 0.48, 8.1, 9.0, 9.6], "RPBE": [-0.74, 0.47, 8.2, 9.1, 9.7], "bonds_at_the_saddle": "C–H 1.67 Å", "log10_prefactor": 13.2}, {"step": "CH2C* + H* → CH2CH*", "times": "4", "rev-vdW-DF2": [-0.22, 0.62, 6.6, 7.7, 8.5], "r²SCAN+rVV10": [-0.26, 0.67, 6.1, 7.3, 8.2], "optB88-vdW": [-0.21, 0.65, 6.3, 7.5, 8.4], "RPBE": [-0.28, 0.61, 6.7, 7.8, 8.6], "bonds_at_the_saddle": "C–H 1.73 Å", "log10_prefactor": 13.2}, {"step": "CH2CH* + H* → C2H4*", "times": "4", "rev-vdW-DF2": [0.14, 0.88, 4.1, 5.8, 6.9], "r²SCAN+rVV10": [0.18, 0.95, 3.4, 5.1, 6.4], "optB88-vdW": [0.04, 0.87, 4.2, 5.8, 7.0], "RPBE": [-0.18, 0.83, 4.6, 6.2, 7.3], "bonds_at_the_saddle": "C–H 1.66 Å", "log10_prefactor": 13.5}, {"step": "C2H4* → C2H4(g)", "times": "4", "rev-vdW-DF2": [0.83, 0.83, 7.2, 8.6, 9.5], "r²SCAN+rVV10": [0.89, 0.89, 6.6, 8.1, 9.1], "optB88-vdW": [0.85, 0.85, 7.0, 8.4, 9.3], "RPBE": [0.27, 0.27, 13.0, 13.1, 13.1], "log10_prefactor": 15.9}, {"step": "Cl* + H* → HCl(g)", "times": "3", "note": "No minimum was found for HCl*, whose pieces stand for it.", "rev-vdW-DF2": [1.99, 1.99, -5.9, -2.2, 0.3], "r²SCAN+rVV10": [2.1, 2.1, -7.0, -3.1, -0.4], "optB88-vdW": [2.07, 2.07, -6.7, -2.9, -0.2], "RPBE": [1.53, 1.53, -0.9, 1.9, 3.8], "log10_prefactor": 15.3}]}]}, "competing_reactions": {"fastest_steps_of_each_reactant_and_ligand": {"Hf(N(CH3)2)3(Cp)*": [{"step": "Hf(N(CH3)2)3(Cp)* → Hf(N(CH3)2)3* + (Cp)*", "values": "as above"}, {"step": "Hf(N(CH3)2)3(Cp)* → Hf(N(CH3)2)2(Cp)* + N(CH3)2*", "note": "Its top is the highest of several saddles.", "rev-vdW-DF2": [-1.54, 0.35, 8.0, 8.7, 9.2], "r²SCAN+rVV10": [-1.56, 0.35, 8.0, 8.7, 9.2], "optB88-vdW": [-1.45, 0.37, 7.8, 8.5, 9.0], "RPBE": [-1.14, 0.63, 5.0, 6.2, 7.1], "bonds_at_the_saddle": "Hf–N 3.20 Å", "log10_prefactor": 11.8}, {"step": "Hf(N(CH3)2)3(Cp)* → Hf(cyclo[CCHCHCHCH])(N(CH3)2)3* + H*", "rev-vdW-DF2": [-1.24, 0.72, 6.7, 7.7, 8.5], "r²SCAN+rVV10": [-1.21, 0.78, 6.1, 7.3, 8.1], "optB88-vdW": [-1.05, 0.81, 5.7, 7.0, 7.8], "RPBE": [-0.39, 1.14, 2.2, 4.0, 5.3], "bonds_at_the_saddle": "C–H 1.50 Å", "log10_prefactor": 14.1}, {"step": "Hf(N(CH3)2)3(Cp)* → Hf(N(CH3)2)3Cp(g)", "rev-vdW-DF2": [1.62, 1.62, 4.2, 7.1, 9.1], "r²SCAN+rVV10": [1.8, 1.8, 2.3, 5.5, 7.7], "optB88-vdW": [1.76, 1.76, 2.7, 5.8, 8.0], "RPBE": [-0.55, 0.0, 13.0, 13.1, 13.1], "log10_prefactor": 21.3}], "Si2Cl6*": [{"step": "Si2Cl6* → SiCl2SiCl3* + Cl*", "note": "Its lowest proposed path had no saddle. Any further barrier is the height of a pose on that path over the lowest one.", "rev-vdW-DF2": [-1.77, 0.0, 13.0, 13.1, 13.1], "r²SCAN+rVV10": [-1.87, 0.0, 13.0, 13.1, 13.1], "optB88-vdW": [-1.81, 0.0, 13.0, 13.1, 13.1], "RPBE": [-2.02, 0.0, 13.0, 13.1, 13.1], "log10_prefactor": 13.1}, {"step": "Si2Cl6* → 2 SiCl3*", "values": "as above"}, {"step": "Si2Cl6* → Si2Cl6(g)", "rev-vdW-DF2": [1.58, 1.58, 1.2, 3.9, 5.8], "r²SCAN+rVV10": [1.46, 1.46, 2.5, 5.0, 6.7], "optB88-vdW": [1.66, 1.66, 0.3, 3.2, 5.2], "RPBE": [-0.33, 0.0, 13.0, 13.1, 13.1], "log10_prefactor": 17.8}], "H2*": [{"step": "H2* → H2(g)", "values": "as above"}, {"step": "H2* → 2 H*", "values": "as above"}], "N(CH3)2*": [{"step": "N(CH3)2* → CH3NCH2* + H*", "values": "as above"}], "(Cp)*": [{"step": "(Cp)* → cyclo[CCHCHCHCH]* + H*", "values": "as above"}]}, "the_precursor_alone": {"about": "One dose and purge of the precursor on the clean face at 400 °C, in rev-vdW-DF2's simulation.", "gases_given_off_less_taken_up_per_nm2": {"H2(g)": 7.7, "Hf(N(CH3)2)3Cp(g)": -0.81, "HCN(g)": 0.13, "CH3NCH2(g)": 0.015, "HN(CH3)2(g)": 0.0057}, "left_on_each_nm2": {"C2*": 2.4, "N*": 2.3, "Hf(cyclo[CCHCHCHCH])*": 0.46, "CHCHC*": 0.41, "CHCHCHC*": 0.091}, "one_of_its_routes": "Hf(N(CH3)2)3Cp(g) → Hf(cyclo[CCHCHCHCH])* + 3 HCN(g) + 8 H2(g) + 3/2 C2*", "steps": [{"step": "Hf(N(CH3)2)3Cp(g) → Hf(N(CH3)2)3(Cp)*", "values": "as above"}, {"step": "Hf(N(CH3)2)3(Cp)* → Hf(N(CH3)2)2(Cp)* + N(CH3)2*", "values": "as above"}, {"step": "Hf(N(CH3)2)2(Cp)* → Hf(N(CH3)2)(Cp)* + N(CH3)2*", "rev-vdW-DF2": [0.41, 2.4, 4.4, 5.7], "r²SCAN+rVV10": [0.54, 1.22, 0.9, 3.2, 4.7], "optB88-vdW": [0.43, 1.05, 2.7, 4.6, 6.0], "RPBE": [0.01, 0.88, 4.5, 6.1, 7.2], "bonds_at_the_saddle": "Hf–N 3.20 Å", "log10_prefactor": 13.9}, {"step": "Hf(N(CH3)2)(Cp)* → Hf(Cp)* + N(CH3)2*", "rev-vdW-DF2": [1.02, 1.66, -4.0, -1.0, 1.2], "r²SCAN+rVV10": [1.18, 1.72, -4.7, -1.5, 0.7], "optB88-vdW": [1.02, 1.61, -3.4, -0.5, 1.6], "RPBE": [0.74, 1.42, -1.5, 1.1, 3.0], "bonds_at_the_saddle": "Hf–N 3.34 Å", "log10_prefactor": 13.6}, {"step": "Hf(Cp)* → Hf(cyclo[CCHCHCHCH])* + H*", "rev-vdW-DF2": [0.33, 0.95, 3.8, 5.4, 6.4], "r²SCAN+rVV10": [0.35, 1.0, 3.3, 4.9, 6.1], "optB88-vdW": [0.44, 1.0, 3.3, 4.9, 6.0], "RPBE": [0.77, 1.07, 2.6, 4.3, 5.5], "bonds_at_the_saddle": "C–H 1.63 Å", "log10_prefactor": 13.7}, {"step": "N(CH3)2* → CH3NCH2* + H*", "times": "3", "values": "as above"}, {"step": "CH3NCH2* → CH3NCH* + H*", "times": "3", "values": "as above"}, {"step": "CH3NCH* → CH3N* + CH*", "times": "3", "values": "as above"}, {"step": "CH3N* → CH2N* + H*", "times": "3", "values": "as above"}, {"step": "CH2N* → HCN* + H*", "times": "3", "values": "as above"}, {"step": "HCN* → HCN(g)", "times": "3", "values": "as above"}, {"step": "2 CH* → C2H2*", "times": "3/2", "rev-vdW-DF2": [-0.03, 1.25, -0.3, 2.0, 3.6], "r²SCAN+rVV10": [0.04, 1.36, -1.5, 1.1, 2.8], "optB88-vdW": [0.06, 1.3, -0.9, 1.5, 3.2], "RPBE": [0.01, 1.3, -0.9, 1.6, 3.3], "bonds_at_the_saddle": "C–C 2.31 Å", "log10_prefactor": 13.0}, {"step": "C2H2* → CHC* + H*", "times": "3/2", "rev-vdW-DF2": [0.55, 1.28, 1.8, 3.9, 5.4], "r²SCAN+rVV10": [0.55, 1.44, 0.1, 2.5, 4.2], "optB88-vdW": [0.54, 1.22, 2.5, 4.5, 5.9], "RPBE": [0.58, 1.33, 1.2, 3.4, 5.0], "bonds_at_the_saddle": "C–H 2.06 Å", "log10_prefactor": 15.2}, {"step": "CHC* → C2* + H*", "times": "3/2", "values": "as above"}, {"step": "2 H* → H2*", "times": "8", "values": "as above"}, {"step": "H2* → H2(g)", "times": "8", "values": "as above"}]}, "by_thermodynamics": {"about": "Each reactant's most favourable overall reaction by itself or with the film, whatever its rate, among the calculated solids and this network's gases, by rev-vdW-DF2's free energy at 300 °C.", "Hf(N(CH3)2)3Cp": {"reaction": "26 HfSi(s) + Hf(N(CH3)2)3Cp(g) → 13 HfSi2(s) + 11 HfC(s) + 3 HfN(s) + 23/2 H2(g)", "electronic energy, and free energy at 200, 300 and 400 °C with each gas at 1 bar, in eV": {"rev-vdW-DF2": [-9.25, -17.76, -18.91, -20.13], "r²SCAN+rVV10": [-8.19, -16.69, -17.85, -19.06], "optB88-vdW": [-10.23, -18.73, -19.89, -21.1], "RPBE": [-3.2, -11.7, -12.86, -14.07]}, "agreement": "The functionals agree on the sign at 300 °C, where they differ by up to 7.03 eV, or 40% of its mean size."}, "Si2Cl6": {"reaction": "5 HfSi(s) + Si2Cl6(g) → 7/2 HfSi2(s) + 3/2 HfCl4(g)", "electronic energy, and free energy at 200, 300 and 400 °C with each gas at 1 bar, in eV": {"rev-vdW-DF2": [-1.9, -2.44, -2.53, -2.63], "r²SCAN+rVV10": [-1.58, -2.12, -2.21, -2.31], "optB88-vdW": [-1.95, -2.48, -2.58, -2.67], "RPBE": [-2.02, -2.56, -2.65, -2.75]}, "agreement": "The functionals agree on the sign at 300 °C, where they differ by up to 0.44 eV, or 18% of its mean size."}, "H2": "none"}, "decomposition_in_the_gas": {"method": "Single points in Gaussian bases in our DFT code, on PBE0-D3(BJ) structures, for the single steps that a search with the learned potential OrbMol-v2 found likeliest. Saddles have transition-state theory's rates, and bonds that break without one a ceiling, from rejoining at every collision. The rates are for 10 Pa of the vapour in 100 Pa of N2, and are forward ones alone, so less is lost where the products rejoin. Surfaces, chains and routes of several steps aren't counted, and can be far faster. Against 5 measured rates of silanes' and aluminium alkyls' eliminations at high pressure, the rates were off by a mean factor of 18.1 in ωB97M-V, 19.8 in PBE0-D3(BJ) and 86.0 in r²SCAN-D4. As free-energy barriers, in ωB97M-V, 8 differences between them of over 0.2 eV (0.68 on average) were 29% off, and 100% had the right sign. So ωB97M-V missed our pass mark (tenfold, with differences under 50% off and 85% right in sign). No transition metal's rate was checked, nor the slowing at low pressure. These rates aren't in the simulation.", "Hf(N(CH3)2)3Cp": {"fastest_at_400_°C": "Hf(N(CH3)2)3Cp → Hf(CH3NCH2)(N(CH3)2)Cp + HN(CH3)2", "log10 of the calculated channels' forward rate per second at 200, 300 and 400 °C": {"ωB97M-V": [-5.3, -1.1, 1.3], "PBE0-D3(BJ)": [-4.9, -0.8, 2.1], "r²SCAN-D4": [-5.4, -1.2, 1.8], "ωB97M(2)": [-5.5, -1.2, 1.6]}}, "Si2Cl6": {"fastest_at_400_°C": "Si2Cl6 → SiCl4 + SiCl2", "log10 of the calculated channels' forward rate per second at 200, 300 and 400 °C": {"ωB97M-V": [-7.2, -3.5, -1.0], "PBE0-D3(BJ)": [-7.7, -3.9, -1.3], "r²SCAN-D4": [-7.7, -4.0, -1.3], "ωB97M(2)": [-8.3, -4.4, -1.7], "CCSD(T)": [-8.8, -4.8, -2.1]}}, "H2": {"fastest_at_400_°C": "H2 → 2 H", "log10 of a ceiling on the calculated channels' forward rate per second at 200, 300 and 400 °C": {"ωB97M-V": [-39.8, -31.6, -25.8], "PBE0-D3(BJ)": [-38.0, -30.1, -24.5], "r²SCAN-D4": [-39.4, -31.3, -25.6], "ωB97M(2)": [-39.8, -31.6, -25.8], "CCSD(T)": [-40.2, -31.9, -26.1]}}}}, "simulated_growth": {"about": "Simulated every 25 °C. Growth is the metal's atoms a nm² in the last cycle, and counts from 0.15. It's unlimited, as in chemical vapour deposition, if it's over 30 or if a dose of the precursor by itself still deposits over a quarter as much after 200 to 1,900 s of it, on the shared steps, which lack any traps or routes that this cycle's add. That deposit may then still be changing, by tenfold or more. What one reactant deposits otherwise is named at about that share, and etching is a net loss of the metal. Such rates assume an endless supply of gas. Self-limited growth needn't be saturated, since the cycle may clear the residues that stop a reactant by itself. A window is where growth is self-limited, the metal's share of the deposit is within 9 at.% of the film's, the precursor doesn't go on depositing with its residues, and no foreign solid is named. One is named only if it's favoured at the end of every dose (in unlimited growth, of the precursor's), among the elements and the incomplete set of compounds, nearly all binary, that were calculated. The face also has to hold over one atom a nm² of each of its foreign elements, even if only in whole ligands, so a solid may be favoured within a window too. Of several, the one that gains most for each of its atoms is named, though another may be more stable. All four functionals put every checked deposition from a halide, a carbonyl or RuO4 too far uphill, by about half of its enthalpy's mean size, so a lack of growth, or etching, may be false even where they agree.", "doubt": "The precursor's carbon has no sink in the model's main runs, so any that stays shuts the face, and limits the growth by assumption. A lack of deposition by the precursor alone, or a window's upper end, is therefore no sign that it's stable. In the other limit, if its carbon can also become graphite with no barrier, which may be too easy, the precursor alone first goes on depositing at 575 °C in rev-vdW-DF2. Only bare C atoms and chains become graphite, so any other fragments can jam the face, and delay that by over 100 K. ", "rev-vdW-DF2": {"outcomes": {"50 to 200 °C": "no growth of HfSi, with solid C favoured", "225 °C": "no growth of HfSi, with solid HfC favoured", "250 to 450 °C": "no growth of HfSi, with solid HfN favoured", "475 to 500 °C": "etching, with solid HfC favoured", "525 °C": "etching, with solid HfN favoured", "550 °C": "etching", "575 to 650 °C": "etching; a dose converts or removes nearly all of the main solid within reach, so the amounts may depend on that assumed depth"}, "°C": [100, 150, 200, 250, 300, 350, 400], "Hf in a cycle": [0, 0, 0, 0, 0, 0.0053, 0.033], "Si in a cycle": [0.011, 0, 0, 0, 0, 0, 0.025], "Hf from the precursor alone, with no sink for its carbon": [0, 0, 0, 0, 0, 0, 0], "Hf from the precursor alone, if its residues can form solids, and its carbon graphite, with no barrier": [0, 0, 0, 0, 0.0053, 0, 0], "still_changing_in_the_last_cycle": "125 °C", "C left in broken ligands by its first dose": [2.0, 2.3, 4.4, 5.0, 7.9, 9.9, 8.7], "at_400_°C_where_the_cycles_give_no_growth": {"left_on_each_nm2": {"N*": 4.9, "Cl*": 2.7, "Hf(cyclo[CCHCHCHCH])*": 1.2}, "most_limiting_step": "Hf(N(CH3)2)3(Cp)* → Hf(N(CH3)2)3* + (Cp)*, in the dose and purge of Hf(N(CH3)2)3Cp. Its barrier on the bare face is 0.48 eV. Made ten times faster both ways, it raises the growth a few cycles later from 0.034 to 0.13, the most of 38 tried that pile up no residue. Over the last 20 of 200 more cycles the mean growth is 0.13 with that haste, and 0.035 without."}}, "r²SCAN+rVV10": {"outcomes": {"50 to 200 °C": "no growth of HfSi, with solid C favoured", "225 °C": "no growth of HfSi, with solid SiC favoured", "250 to 300 °C": "no growth of HfSi, with solid Si3N4 favoured", "325 to 550 °C": "no growth of HfSi, with solid HfN favoured", "575 °C": "self-limited growth, off the film's composition, with solid HfC favoured", "600 to 625 °C": "no growth of HfSi, with solid HfC favoured", "650 °C": "etching"}, "°C": [100, 150, 200, 250, 300, 350, 400], "Hf in a cycle": [0, 0, 0, 0, 0, 0, 0], "Si in a cycle": [0, 0.0085, 0, 0, 0, 0, 0], "Hf from the precursor alone, with no sink for its carbon": [0, 0, 0, 0, 0, 0, 0], "Hf from the precursor alone, if its residues can form solids, and its carbon graphite, with no barrier": [0, 0, 0, 0, 0, 0, 0], "still_changing_in_the_last_cycle": "175 to 200, 275 to 300 and 425 °C", "C left in broken ligands by its first dose": [0.89, 1.1, 1.7, 4.4, 6.5, 10, 10], "at_400_°C_where_the_cycles_give_no_growth": {"left_on_each_nm2": {"N*": 7.3, "Cl*": 3.0, "Hf(cyclo[CCHCHCHCH])*": 2.0}, "most_limiting_step": "Hf(N(CH3)2)3(Cp)* → Hf(N(CH3)2)3* + (Cp)*, in the dose and purge of Hf(N(CH3)2)3Cp. Its barrier on the bare face is 0.48 eV. Made ten times faster both ways, it raises the growth a few cycles later from 0.00076 to 0.0014, the most of 45 tried that pile up no residue. Over the last 20 of 200 more cycles the mean growth is 0.0026 with that haste, and 0.00076 without."}}, "optB88-vdW": {"outcomes": {"50 to 175 °C": "no growth of HfSi, with solid C favoured", "200 to 250 °C": "no growth of HfSi, with solid HfC favoured", "275 to 375 °C": "no growth of HfSi, with solid HfN favoured", "400 to 450 °C": "no growth of HfSi, with solid HfC favoured", "475 to 500 °C": "etching, with solid HfN favoured", "525 °C": "etching, with solid HfN favoured; a dose converts or removes nearly all of the main solid within reach, so the amounts may depend on that assumed depth", "550 °C": "etching", "575 to 650 °C": "etching; a dose converts or removes nearly all of the main solid within reach, so the amounts may depend on that assumed depth"}, "°C": [100, 150, 200, 250, 300, 350, 400], "Hf in a cycle": [0, 0, 0, 0, 0, 0.02, 0.057], "Si in a cycle": [-0.0085, 0, 0, 0, 0, 0.015, 0.038], "Hf from the precursor alone, with no sink for its carbon": [0, 0, 0, 0, 0, 0, 0], "Hf from the precursor alone, if its residues can form solids, and its carbon graphite, with no barrier": [0, 0, 0, 0, 0, 0, 0], "still_changing_in_the_last_cycle": "375 to 400 °C", "where_the_film_loses_almost_only_Si,_which_can't_last": "50 to 125 °C", "earlier_cycles_that_did_grow_where_the_last_doesn't,_if_ten_or_more": {"400 °C": 11}, "C left in broken ligands by its first dose": [0.99, 1.0, 3.1, 4.7, 12, 13, 12], "at_400_°C_where_the_cycles_give_no_growth": {"left_on_each_nm2": {"N*": 13, "Cl*": 3.4, "Hf(cyclo[CCHCHCHCH])*": 0.49}}}, "RPBE": {"outcomes": {"50 to 600 °C": "no growth of HfSi", "625 to 650 °C": "etching"}, "°C": [100, 150, 200, 250, 300, 350, 400], "Hf in a cycle": [0, 0, 0, 0, 0, 0, 0], "Si in a cycle": [0, 0, 0, 0, 0, 0.13, 0], "Hf from the precursor alone, with no sink for its carbon": [0, 0, 0, 0, 0, 0, 0], "Hf from the precursor alone, if its residues can form solids, and its carbon graphite, with no barrier": [0, 0, 0, 0, 0, 0, 0], "still_changing_in_the_last_cycle": "350 to 375 °C", "C left in broken ligands by its first dose": [0, 0, 0, 0, 0, 0, 0], "at_400_°C_where_the_cycles_give_no_growth": {"left_on_each_nm2": {"Si*": 14}, "most_limiting_step": "Si2Cl6(g) → Si2Cl6*, in the dose and purge of Si2Cl6. Its barrier on the bare face is 0.33 eV. Made ten times faster both ways, it raises the growth a few cycles later from 1.4e-07 to 7e-07, the most of 18 tried that pile up no residue. Over the last 20 of 200 more cycles the mean growth is 9.2e-08 with that haste, and 1.6e-09 without."}}, "rev-vdW-DF2, if every adsorbate crowds every other": {"50 to 200 °C": "no growth of HfSi, with solid C favoured", "225 to 300 °C": "no growth of HfSi, with solid HfC favoured", "325 to 350 °C": "no growth of HfSi, with solid HfN favoured", "375 to 425 °C": "no growth of HfSi, with solid HfC favoured", "450 to 500 °C": "self-limited growth, off the film's composition, with solid HfC favoured", "525 °C": "no growth of HfSi, with solid HfN favoured", "550 to 600 °C": "etching", "625 to 650 °C": "etching; a dose converts or removes nearly all of the main solid within reach, so the amounts may depend on that assumed depth"}, "rev-vdW-DF2, if a metal atom can join or leave the film with one halogen, as at a kink": {"50 to 200 °C": "no growth of HfSi, with solid C favoured", "225 °C": "no growth of HfSi, with solid HfC favoured", "250 to 275 °C": "no growth of HfSi, with solid HfN favoured", "300 to 375 °C": "etching, with solid HfN favoured", "400 to 500 °C": "etching, with solid HfC favoured; a dose converts or removes nearly all of the main solid within reach, so the amounts may depend on that assumed depth", "525 °C": "etching, with solid HfN favoured; a dose converts or removes nearly all of the main solid within reach, so the amounts may depend on that assumed depth", "550 to 650 °C": "etching; a dose converts or removes nearly all of the main solid within reach, so the amounts may depend on that assumed depth"}}, "one_simulated_cycle": {"about": "Cycle 100 of rev-vdW-DF2's simulation at 400 °C, on each nm². Only the largest amounts are given.", "doses": [{"dose": "Hf(N(CH3)2)3Cp", "gases_given_off_less_taken_up": {"H2(g)": 0.36, "Hf(N(CH3)2)3Cp(g)": -0.036, "HCN(g)": 0.029}, "left_after_its_purge": {"N*": 5.0, "Cl*": 2.7, "Hf(cyclo[CCHCHCHCH])*": 1.2, "C2*": 0.15}, "change_in_solids": {"Hf3Si2(s)": 0.04}}, {"dose": "Si2Cl6", "gases_given_off_less_taken_up": {"SiCl2(g)": 4.7, "Si2Cl6(g)": -2.4}, "left_after_its_purge": {"Cl*": 7.5, "N*": 5.0, "Hf(cyclo[CCHCHCHCH])*": 1.2, "C2*": 0.15}, "change_in_solids": {"Hf3Si2(s)": -0.055, "Hf5Si4(s)": 0.031}}, {"dose": "H2", "gases_given_off_less_taken_up": {"HCl(g)": 4.8, "H2(g)": -2.9, "CH4(g)": 0.17, "HCN(g)": 0.078, "C2H4(g)": 0.042, "C2H2(g)": 0.0086}, "left_after_its_purge": {"N*": 4.9, "Cl*": 2.7, "Hf(cyclo[CCHCHCHCH])*": 1.2}, "change_in_solids": {}}], "atoms_still_piling_up_in_each_cycle": {"C": 0.009, "H": 0.0072}}, "simulated_window_up_to_400_°C": {"rev-vdW-DF2": "none", "r²SCAN+rVV10": "none", "optB88-vdW": "none", "RPBE": "none", "agreement": "No functional has one.", "rev-vdW-DF2, if every adsorbate crowds every other": "none", "rev-vdW-DF2, if the steps whose tops weren't found have no barrier": "none", "rev-vdW-DF2, if a metal atom can join or leave the film with one halogen, as at a kink": "none"}}